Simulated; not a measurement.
{"film": "amorphous InGaZnO₄", "defect": "an oxygen vacancy", "method": "Plane-wave PAW DFT in VASP 6.6.1, with the potentials In_d, Ga_d_GW, Zn, O and H, at 450 eV, in a periodic amorphous cell of about 72 metal atoms, made self-consistent at the one k-point (¼, ¼, ¼). Each run begins with a rough one in PBEsol, which in a charged cell gives a BRMIX warning, as it starts from neutral atoms. Every run is a single point at a structure that r²SCAN relaxed in our DFT code, in a cell that a learned potential had quenched. A defect's structure is a minimum from a search about one site. It needn't be the lowest there, nor its charge the stable one. The cell has one defect for about 100 O, and a uniform background cancels any charge. Its O are matched to the perfect film's by the least movement, which also names any vacant site, and a distance from the defect is from the nearest of that site and its H. r²SCAN and LAK are meta-GGAs, and HSE06 is a screened hybrid. A shift is a core electron's binding energy, as XPS sees it, less its element's mean in the perfect cell. An initial-state shift has no hole, and is that of the depth of r²SCAN's 1s level, for the metals too. A shift with the hole comes from the cost in total energy of taking an electron from one atom's O 1s, In 3d, Ga 2p or Zn 2p shell and out of the cell, while the valence electrons relax, without spin, and the atoms and the other core electrons are held. That cost less the 1s level's depth is set against its mean over eight O, or two atoms of that metal, drawn at random from the perfect cell, and the difference is added to the initial-state shift. A defect's cell is aligned with the perfect one on the levels of the half of the atoms that lie furthest from the defect. The atoms described are any hydroxyl's O, the nearest metal to any H on metal and, where electrons are trapped, the nearby metal or pair of metals whose spheres gain most s electrons in r²SCAN. Beside an H, those must also match the metals that hold the electrons in our DFT code. If that leaves no O or no metal, the most changed one is added, which is that within 4 Å whose 1s level the defect moves most, up or down. In, Ga and Zn count as bonded to O within 2.65, 2.35 and 2.5 Å, and to H within 2.45, 2.2 and 2.25, and H to O within 1.3.", "film's_making": "The film is modelled by 8 cubic, periodic and stoichiometric cells of 168 atoms, with no surface and no hydrogen of their own. A learned potential cooled each from a melt, at 10 K/ps from 1,900 to 700 K, at no pressure. r²SCAN relaxed the cells to zero pressure, though a cube keeps a shear stress of about 1 GPa, and aged them: it put a vacancy (neutral, and +2) or a proton at each O, or a hydride beside each metal atom, relaxed, undid that and relaxed again, and kept any form that was over 0.04 eV lower with no O–O or metal–metal bond. A wider search can still find lower ones. A sputtered or ALD film isn't made so, and its structure may differ.", "known_errors": "An initial-state shift can have the wrong sign beside a defect: in our first 450 or so defects, r²SCAN's hole added 0.4 to 1.0 eV at a hydroxyl, and took 0.3 to 1.0 eV from a metal with trapped electrons, 0.2 ± 0.1 from a hydride's metal and 0.1 ± 0.2 from an O beside a vacancy. Beside a charged defect that was alone, with no free carriers, the shifts would be roughly 0.2 eV higher for each positive charge and lower for each negative one, which can be 100% of them, and that isn't added. The few drawn atoms leave the zero of the shifts with a hole unsure by about 0.04 eV, or 8% of a shift of 0.5 eV. In five defects' cells, a cutoff of 600 eV or four k-points moved r²SCAN's shifts by at most 0.01 eV, or 2% of their mean size. Between gases, such shifts were within about 5% of those of PySCF with all electrons, though each metal had only two or three gases. No larger cell was tried, and no second code has repeated a film.", "lab_check": "Against hydroxyls' measured O 1s shifts in eight crystalline hydroxides and oxyhydroxides, r²SCAN's were 14% (0.16 eV) off on average, mostly too small, which passes our bar of 25%. LAK's and HSE06's were 12% off. In amorphous InGaZnO₄, ZnGa₂O₄ and ZnAl₂O₄, seven separations of O 1s from a metal's line, less the same in that metal's own oxide, were 92% (0.23 eV) off in r²SCAN, which misses that bar, though the sources themselves scatter by 0.1 to 0.3 eV. The shifts of metal–metal bonds in GaSe and InSe had the right sign and were 33% too small, but are too few for a test. No shift at a vacancy or a hydride was checked.", "series": "XPS shifts: oxygen vacancies in amorphous InGaZnO₄", "cell": {"name": "cell 5, site 74", "atoms_with_no_defect": "In24 Ga24 Zn24 O96", "side_Å": 12.84, "film's_density_g/cm³": 5.84}, "charge": "0", "metals_about_the_vacant_site_in_the_perfect_film": "InZn3", "atoms_within_4_Å_of_the_defect_or_described_below,_by_their_numbers_in_this_cell,_xyz_in_Å": "the vacant site: 0.00 0.00 0.00; In 22: -0.08 -1.61 -0.17; Zn 50: -0.99 0.70 -1.34; Zn 59: 2.12 0.54 0.17; O 106: 1.15 2.18 0.61; Zn 49: -0.15 1.73 1.92; O 132: -1.50 0.35 2.24; O 127: 2.02 -1.73 -0.73; O 131: 0.13 -2.15 2.02; O 90: -2.40 1.82 -0.33; O 107: -0.04 2.29 -2.12; O 141: -2.88 -0.69 -1.14; In 10: -3.10 -0.02 0.77; O 129: 2.75 -0.45 1.74; Ga 26: -1.38 -1.43 2.82; O 138: -0.81 -2.51 -2.21; O 73: 2.91 1.36 -1.34; Ga 45: 0.93 3.24 -0.92; O 166: -1.28 0.21 -3.37; O 89: -1.96 -3.07 0.20; Ga 36: -2.58 -2.43 -1.58; O 126: 1.03 1.25 3.54; Zn 48: 3.17 -2.15 0.82", "about_this_form": ["In r²SCAN this form's highest filled level lies 0.3 to 0.7 eV under the conduction edge. "], "atoms": [{"line": "O 1s of atom 106", "is": "the most changed O within 4 Å", "neighbours_(and_how_many_O_each_metal_has)": "Ga at 1.87 Å (4 O), Zn at 1.89 Å (4 O), Zn at 1.96 Å (4 O)", "from_the_defect_Å": 2.54, "in_the_perfect_film": "Ga at 1.87 Å (4 O), Zn at 1.94 Å (5 O), Zn at 2.07 Å (4 O)", "moved_from_there_Å": 0.32, "initial-state_shift_in_r²SCAN_eV": -0.26, "of_which_the_change_from_the_perfect_film_eV": 0.31, "shift_with_the_hole_eV": {"r²SCAN": -0.39, "LAK": -0.44, "HSE06": -0.45}}, {"line": "In 3d of atom 22", "is": "a metal with a share of the trapped electrons", "neighbours": "O at 2.18, 2.27, 2.35 and 2.41 Å; nearest metal Zn at 2.74 Å", "from_the_defect_Å": 1.62, "in_the_perfect_film": "O at 2.09, 2.13, 2.19, 2.22, 2.24 and 2.47 Å; nearest metal Ga at 2.99 Å", "moved_from_there_Å": 0.49, "s_electrons_gained_in_r²SCAN": 0.19, "initial-state_shift_in_r²SCAN_eV": 0.29, "of_which_the_change_from_the_perfect_film_eV": 0.37, "shift_with_the_hole_eV": {"r²SCAN": -0.4, "LAK": -0.37, "HSE06": -0.47}}], "other_atoms_within_4_Å": {"columns": "the atom (and its neighbours), its distance from the defect in Å, its initial-state shift in r²SCAN, and the change in that from the perfect film, in eV", "rows": ["Zn 50 (4 O, was 5 O) 1.80 0.50 0.95", "Zn 59 (4 O) 2.19 0.29 0.81", "Zn 49 (4 O, was 5 O) 2.58 0.27 0.20", "O 132 (InGaZn2) 2.72 0.05 0.11", "O 127 (InGaZn2, was InGaZn) 2.76 0.08 0.15", "O 131 (In2Ga) 2.95 0.15 0.00", "O 90 (InGaZn2) 3.02 0.16 0.15", "O 107 (InGaZn) 3.12 -0.36 0.07", "O 141 (InGaZn) 3.17 -0.59 -0.01", "In 10 (6 O) 3.19 0.03 0.05", "O 129 (InZn3) 3.28 0.22 0.18", "Ga 26 (4 O) 3.45 0.02 0.03", "O 138 (In2GaZn) 3.45 -0.28 -0.19", "O 73 (InZn2) 3.48 -0.56 0.10", "Ga 45 (4 O) 3.49 -0.32 0.10", "O 166 (InGaZn2) 3.61 0.09 -0.03", "O 89 (In3Ga) 3.65 -0.20 -0.07", "Ga 36 (5 O) 3.88 -0.30 -0.08", "O 126 (In2GaZn) 3.89 0.36 0.15", "Zn 48 (4 O) 3.92 0.10 0.05"]}, "initial-state_shifts_in_r²SCAN_of_the_cell's_95_O": {"mean_change_from_the_perfect_film_of_the_13_within_4_Å_eV": 0.07, "greatest_eV": {"here": 0.66, "at_the_same_sites_in_the_perfect_film": 0.68}, "number_over_+0.8_eV": {"here": 0, "at_the_same_sites_in_the_perfect_film": 0}}, "mean_seconds_for_one_hole_on_16_vCPUs,_with_the_last_two_starting_from_r²SCAN's_orbitals": {"the start in PBEsol": 300, "r²SCAN": 620, "LAK": 602, "HSE06": 3052}, "run_times": ["r²SCAN ground state, with core levels and field gradients, in VASP, 2 runs (167 to 168 atoms): 502 to 1,029 s each on 16 vCPUs (AMD EPYC).", "single points with a core hole in r²SCAN, then LAK, then HSE06, in VASP, 2 runs (167 atoms): 4,144 to 5,006 s each on 16 vCPUs (AMD EPYC, Intel Xeon).", "LAK ground state, with core levels and field gradients, in VASP (167 atoms): 697 s on 16 vCPUs (AMD EPYC).", "HSE06 ground state, with core levels and field gradients, in VASP (167 atoms): 2,995 s on 16 vCPUs (Intel Xeon)."]}